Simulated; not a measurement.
{"formula": "PdZn2", "space_group": "Cmm2", "property": "relaxed structure and formation energy", "method": {"name": "r²SCAN", "program": "dft", "known_error": "On alloys and other crystals with few anions or none in our tests, it missed measured formation enthalpies by 0.05 eV per atom and volumes by 1.5% on average. Its competing phases and elements may have used any of our builds. Put on one zero, their energies agreed within 0.13 meV per atom in nine of ten, but about one magnetic run in fifty ended in another state."}, "notes": ["A learned potential took the relaxation's first steps, and DFT finished it. No distortion of lower symmetry was looked for, except any that an order of spins or orbitals brings, so the crystal may be unstable against one.", "The hull is built from a list of measured and predicted phases of these elements, in the same method. Most of those were relaxed by a learned potential and then loosely by DFT, which in a few left the potential's cell as it was.", "In our tests the cohesive energies of 22 transition metals missed by 0.4 eV per atom on average, and a compound carries its elements' errors in proportion.", "The states at the Fermi level are averaged over about 0.1 eV.", "A label such as Pd1 counts that element's sites, in the structure's order.", "The formation energy is relative to fcc Pd (ferromagnetic in r²SCAN, unlike the real metal; the moments lower that metal by about 10 meV per Pd atom) and hcp Zn.", "The relaxed crystal is itself among the listed phases, one from the Materials Project."], "structure": {"cell": {"a": 7.334, "b": 7.509, "c": 12.183}, "sites": [["Pd", "2a", 0, 0, 0], ["Pd", "2a", 0, 0, 0.3301], ["Pd", "4d", 0.2802, 0, 0.5051], ["Pd", "4e", 0, 0.2746, 0.8324], ["Pd", "4e", 0, 0.2869, 0.1596], ["Zn", "2a", 0, 0, 0.6615], ["Zn", "2b", 0, 0.5, 0.3318], ["Zn", "2b", 0, 0.5, 0.6693], ["Zn", "2b", 0, 0.5, 0.9952], ["Zn", "4c", 0.25, 0.25, 0.3313], ["Zn", "4c", 0.25, 0.25, 0.6647], ["Zn", "4c", 0.25, 0.25, 0.9976], ["Zn", "4d", 0.2178, 0, 0.168], ["Zn", "4d", 0.2235, 0, 0.8307], ["Zn", "4e", 0, 0.2231, 0.4924]], "relaxed_in": "r²SCAN", "before_relaxation": {"source": "a calculated one from the Materials Project", "space_group": "Cmm2", "cell": {"a": 7.345, "b": 7.492, "c": 12.247}, "sites": [["Pd", "2a", 0, 0, 0], ["Pd", "2a", 0, 0, 0.3299], ["Pd", "4d", 0.2796, 0, 0.5052], ["Pd", "4e", 0, 0.2755, 0.8322], ["Pd", "4e", 0, 0.2867, 0.1599], ["Zn", "2a", 0, 0, 0.6622], ["Zn", "2b", 0, 0.5, 0.3322], ["Zn", "2b", 0, 0.5, 0.6687], ["Zn", "2b", 0, 0.5, 0.9957], ["Zn", "4c", 0.25, 0.25, 0.3311], ["Zn", "4c", 0.25, 0.25, 0.665], ["Zn", "4c", 0.25, 0.25, 0.9979], ["Zn", "4d", 0.218, 0, 0.1677], ["Zn", "4d", 0.2235, 0, 0.8311], ["Zn", "4e", 0, 0.2231, 0.4926]]}}, "values": {"formation_energy_eV_per_atom": -0.445, "energy_above_hull_meV_per_atom": 4, "cohesive_energy_eV_per_atom": 2.79, "band_gap_eV": 0.0, "states_at_fermi_level_per_eV_per_atom": 0.17, "unenhanced_sommerfeld_coefficient_mJ_per_K2_per_mol_of_atoms": 0.4, "density_g_per_cm3": 9.39, "volume_Å3_per_atom": 13.98, "magnetic_order": "none", "dimensions_of_bonding": 3, "is_polar": true, "nearest_neighbours_Å": {"Pd–Zn": 2.54, "Zn–Zn": 2.62}, "neighbours": {"Pd1": "8 Zn (2 at 2.60, 4 at 2.62 and 2 at 2.63 Å) and 4 Pd at 2.90 Å [cuboctahedron]", "Pd2": "8 Zn (2 at 2.54, 2 at 2.59 and 4 at 2.62 Å) and 4 Pd (2 at 2.96 and 2 at 2.99 Å) [cuboctahedron]", "Pd3 and Pd4": "11 Zn at 2.57 to 2.93 Å and 1 Pd at 2.90 to 2.96 Å", "Pd5": "10 Zn at 2.56 to 2.80 Å and 2 Pd at 2.90 and 2.99 Å", "Zn1": "8 Zn (4 at 2.62, 2 at 2.63 and 2 at 2.66 Å) and 4 Pd (2 at 2.80 and 2 at 2.93 Å) [cuboctahedron]", "Zn2": "8 Zn (4 at 2.62, 2 at 2.85 and 2 at 2.87 Å) and 4 Pd (2 at 2.64 and 2 at 2.66 Å) [cuboctahedron]", "Zn3 and Zn4": "4 Pd at 2.56 to 2.61 Å and 8 Zn at 2.62 to 2.99 Å [cuboctahedron]", "Zn5": "6 Zn (2 at 2.62, 2 at 2.69 and 2 at 2.75 Å) and 6 Pd (2 at 2.62, 2 at 2.80 and 2 at 2.84 Å) [cuboctahedron]", "Zn6": "8 Zn (4 at 2.62, 2 at 2.77 and 2 at 2.79 Å) and 4 Pd (2 at 2.71 and 2 at 2.75 Å) [cuboctahedron]", "Zn7": "6 Pd (2 at 2.62, 2 at 2.71 and 2 at 2.73 Å) and 6 Zn (2 at 2.62, 2 at 2.77 and 2 at 2.81 Å) [cuboctahedron]", "Zn8": "6 Pd at 2.54 to 2.68 Å and 6 Zn at 2.75 to 2.95 Å", "Zn9 and Zn10": "7 Zn at 2.63 to 2.99 Å and 5 Pd at 2.59 to 2.66 Å"}, "lowest_mixture_of_other_formulas": [{"formula": "PdZn3", "space_group": "I4/mmm", "share_of_atoms": 0.667, "formation_energy_eV_per_atom": -0.376, "structure_is_from": "the Materials Project"}, {"formula": "PdZn", "space_group": "P4/mmm", "share_of_atoms": 0.333, "formation_energy_eV_per_atom": -0.596, "structure_is_from": "the Materials Project"}], "energy_above_that_mixture_meV_per_atom": 4}, "notes_on_the_results": {"notes": ["Learned potentials relaxed some other structures of this formula and put them higher, and DFT didn't calculate them, so one may still be lower. The nearest are in space groups I4/mmm and Fd-3m, and are estimated to lie about 30 and 70 meV per atom higher.", "No lower state came from starting with parallel spins."]}, "run_times": {"relaxation_and_ground_state": ["The learned potential PET-MAD, first guess at the structure, which DFT may not use (24 atoms): 10 s on 4 vCPUs (Intel Xeon).", "r²SCAN single point, 4 runs (24 atoms): from 46 s (36 k-points, spin-polarised) to 2.2 min (100 k-points, spin-polarised, light settings) on 4 vCPUs (Intel Xeon), summing to 5.0 min.", "r²SCAN single point (24 atoms, 256 k-points): 4 s on one H100 GPU.", "r²SCAN relaxation, 2 runs (24 atoms): 90 s (147 k-points, 5 steps) and 1.9 min (256 k-points, 4 steps) on 4 vCPUs (Intel Xeon 6975P-C).", "r²SCAN single point with band energies (24 atoms, 128 k-points, bands at 145 k-points): 7.0 min on 4 vCPUs (Intel Xeon Platinum 8223CL).", "Together these used 62 vCPU-minutes and 4 s of an H100."]}}